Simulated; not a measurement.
{"formula": "BiMoO4", "space_group": "Pnc2", "property": "a calculation that gave no result", "of": {"calculation": "magnetocrystalline anisotropy", "settings": {"functional": "r2SCAN", "self-consistent": false}}, "method": {"name": "magnetocrystalline anisotropy, for the crystal as relaxed in r²SCAN+U (U = 2.7 eV on Mo)", "program": "dft"}, "notes": ["The remaining notes are on the crystal's structure and ground state.", "The gap in r²SCAN+U may be too narrow, but a U on Mo or W can also open a gap in a crystal that is really a metal.", "r²SCAN+U can choose the wrong magnetic order, or give one to a crystal that really has none.", "A U can give moments to a compound with one d electron that really has none, as it does the metal SrVO₃, and VO₂, whose ions really pair."], "caution": "The crystal's structure or ground state is in some doubt; see the notes after the results.", "structure": {"cell": {"a": 5.202, "b": 5.437, "c": 5.565}, "sites": [["Bi", "2a", 0, 0, 0], ["Mo", "2b", 0.5, 0, 0.442], ["O", "4c", 0.2126, 0.1602, 0.3287], ["O", "4c", 0.3231, 0.7165, 0.1565]], "relaxed_in": "r²SCAN+U (U = 2.7 eV on Mo)", "starting_structure": "a calculated one from the Alexandria database"}, "ground_state": {"method": "r²SCAN+U", "program": "dft", "energy_above_hull_meV_per_atom": 75, "magnetic_order": "antiferromagnetic"}, "notes_on_the_results": {"notes": ["The anisotropy is not settled, since second variation couldn't be solved, and self-consistent runs alone aren't made for an order of so low a symmetry. The finest k-mesh has 56 points, with a smearing of 0.05 eV.", "The remaining notes are on the crystal's structure and ground state.", "In its magnetic order, a distortion strains the crystal by up to 0.2% and shifts atoms by up to 0.01 Å, which is averaged out in the structure that is given."]}, "run_times": {"this_calculation": ["r²SCAN single point with force-theorem magnetic anisotropy, stopped by an error (24 atoms, 56 k-points, spin-polarised): 66 s on 16 vCPUs (AMD EPYC).", "r²SCAN single point (24 atoms, 56 k-points, spin-polarised): 33 s on 16 vCPUs (AMD EPYC).", "pymatgen, Ewald sums of magnetic dipoles: 2 s on 4 vCPUs (AMD EPYC).", "Together these used 27 vCPU-minutes."]}}